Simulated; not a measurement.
{"formula": "Cu3OF5", "space_group": "P-1", "property": "magnetic ground state among collinear orders", "method": {"name": "r²SCAN", "program": "dft", "known_error": "On insulators without a U in our tests, it told rightly whether a magnet has a net moment or is an antiferromagnet in 124 of 135, missed measured ordered moments by 0.4 μB on average, and gave an order to 9 of 22 that really have none. Its competing phases and elements may have used any of our builds. Put on one zero, their energies agreed within 0.13 meV per atom in nine of ten, but about one magnetic run in fifty ended in another state."}, "notes": ["The moments are spins alone, and a site's is that within a sphere whose radius is about 0.4 of its atom's shortest bond.", "A label such as Cu1 counts that element's sites, in the structure's order."], "caution": "Some of these results are doubtful; see the notes after them.", "values": {"magnetic_order": "antiferromagnetic", "kind_of_order_is_decided_in_this_method": true, "net_moment_μB_per_formula_unit": 0.0, "site_moments_μB": {"Cu1": [0.86, -0.86], "Cu2": [1.04, -1.04], "Cu3": [0.79, -0.79], "Cu4": [0.77, -0.77], "O": [0.56, -0.56], "F1": [0.15, -0.15], "F2": [0.14, -0.14], "F3": [0.05, -0.05]}, "list_of_orders": [{"order": "the ground state's order (spins opposed in none of the Cu1–Cu4 pairs at 2.99 Å, all of the Cu3–Cu3 pairs at 3.03 Å, none of the Cu2–Cu3 pairs at 3.13 Å, none of the Cu3–Cu4 pairs at 3.29 Å, all of the Cu2–Cu4 pairs at 3.53 Å, all of the Cu3–Cu4 pairs at 3.60 Å and all of the Cu1–Cu3 pairs at 3.67 Å)", "energy_meV_per_magnetic_atom": -10.9}, {"order": "spins opposed in none of the Cu1–Cu4 pairs at 2.99 Å, none of the Cu3–Cu3 pairs at 3.03 Å, all of the Cu2–Cu3 pairs at 3.13 Å, all of the Cu3–Cu4 pairs at 3.29 Å, none of the Cu2–Cu4 pairs at 3.53 Å, all of the Cu3–Cu4 pairs at 3.60 Å and all of the Cu1–Cu3 pairs at 3.67 Å", "energy_meV_per_magnetic_atom": -4.6}, {"order": "spins opposed in none of the Cu1–Cu4 pairs at 2.99 Å, all of the Cu3–Cu3 pairs at 3.03 Å, half of the Cu2–Cu3 pairs at 3.13 Å, half of the Cu3–Cu4 pairs at 3.29 Å, none of the Cu2–Cu4 pairs at 3.53 Å, half of the Cu3–Cu4 pairs at 3.60 Å and half of the Cu1–Cu3 pairs at 3.67 Å", "energy_meV_per_magnetic_atom": -2.9}, {"order": "spins opposed in all of the Cu1–Cu4 pairs at 2.99 Å, none of the Cu3–Cu3 pairs at 3.03 Å, none of the Cu2–Cu3 pairs at 3.13 Å, none of the Cu3–Cu4 pairs at 3.29 Å, none of the Cu2–Cu4 pairs at 3.53 Å, none of the Cu3–Cu4 pairs at 3.60 Å and all of the Cu1–Cu3 pairs at 3.67 Å", "energy_meV_per_magnetic_atom": -2.2}, {"order": "parallel spins", "energy_meV_per_magnetic_atom": 0}]}, "structure": {"cell": {"a": 5.39, "b": 5.539, "c": 7.609, "alpha": 73.01, "beta": 71.76, "gamma": 70.72}, "sites": [["Cu", "1a", 0, 0, 0], ["Cu", "1b", 0, 0, 0.5], ["Cu", "2i", 0.3074, 0.3766, 0.1681], ["Cu", "2i", 0.3215, 0.3228, 0.6796], ["O", "2i", 0.0152, 0.6698, 0.1513], ["F", "2i", 0.0905, 0.1284, 0.2284], ["F", "2i", 0.2106, 0.2316, 0.4927], ["F", "2i", 0.318, 0.7152, 0.4854], ["F", "2i", 0.379, 0.915, 0.8462], ["F", "2i", 0.4509, 0.4209, 0.8519]], "relaxed_in": "r²SCAN", "starting_structure": "a calculated one from the Materials Project"}, "ground_state": {"method": "r²SCAN", "program": "dft", "energy_above_hull_meV_per_atom": 70}, "notes_on_the_results": {"notes": ["By their coarse meshes of k-points, the list's energies can be several meV off.", "Spins are parallel out to 3.00 Å, and opposed in all of the Cu3–Cu3 pairs at 3.04 Å and in none of the Cu2–Cu3 pairs at 3.17 Å. The spins form (100) layers 1.6 to 1.8 Å apart, three up and three down.", "This is the lowest state found from 45 collinear starts. The list's distances and energies, per Cu, are from rougher runs with fewer k-points, on the structure relaxed from parallel spins. With the two compared states relaxed and with the full k-points, this state lies 17.9 meV per Cu below parallel spins. The list leaves out further states, from −0.9 up.", "Without a U, the gap in r²SCAN of a compound with moments on an open d shell can be several times too narrow."]}}